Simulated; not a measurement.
{"formula": "HfNbPt4", "space_group": "C2/m", "property": "orbital make-up of the electronic states", "method": {"name": "r²SCAN, with Löwdin's projections of the states", "program": "our DFT code", "known_error": "In our tests on 61 crystals, our DFT code and VASP agreed within 0.05 eV on a centre and 1 point on a share nine times in ten, but another choice of orbitals often changes a share by 10 to 60% of itself, and typically moves a centre by 0.1 eV, or by 0.3 for an early metal's d and 0.7 for a metal's p."}, "notes": ["Our DFT code projects the states on free atoms' orbitals, made orthogonal by Löwdin's method, and our own script averages over energy, so counts and shares are approximate.", "A shell's centre is the mean energy of the middle 80% of its filled states, over all its element's atoms, and its marks are the means around their 10% and 90% points. Its count includes its share of the bonds, so a formally empty shell has one too.", "Energies are from the Fermi level, and states are counted down to −12 eV, or −17 for Hf 5d and Nb 4d. A shell may have gaps between its marks, so its centre is a mean and needn't be a level. Weight in a distant band can pull a mark far out, and the centre too.", "Densities of states are of both spins, and are converged to about 5%, except beside narrow peaks and in dips. Those at the Fermi level are averaged over about 0.1 eV, so beside a steep edge they take in its tail.", "The rest of the states lies in shells that aren't named, such as most elements' outer s, or in no orbital, as between the atoms. Most metals' empty p shells aren't projected on, so their neighbours' counts and shares take in part of that weight.", "These states are calculated without spin–orbit coupling, which would split Hf 5d and Pt 5d."], "structure": {"cell": {"a": 9.203, "b": 3.426, "c": 6.844, "beta": 111.83}, "sites": [["Hf", "2a", 0, 0, 0], ["Nb", "2c", 0, 0, 0.5], ["Pt", "4i", 0.3379, 0, 0.1777], ["Pt", "4i", 0.3405, 0, 0.6628]], "relaxed_in": "r²SCAN", "starting_structure": "a calculated one from the Alexandria database"}, "values": {"filled_shells": {"Hf 5d": {"electrons_per_atom": 2.9, "centre_eV": -3.09, "lower_mark_eV": -5.8, "upper_mark_eV": -0.6}, "Nb 4d": {"electrons_per_atom": 4.0, "centre_eV": -3.2, "lower_mark_eV": -5.8, "upper_mark_eV": -0.7}, "Pt 5d": {"electrons_per_atom": 8.9, "centre_eV": -3.31, "lower_mark_eV": -5.4, "upper_mark_eV": -1.1}}, "states_at_the_fermi_level_per_eV_per_atom": 0.29, "mean_states_per_eV_per_atom_in_ranges_from_the_fermi_level": {"−1.5 to 0 eV": 1.02, "−0.3 to 0 eV": 0.33, "0 to 0.3 eV": 0.32, "0 to 1.5 eV": 0.43}, "shares_at_the_fermi_level_percent": {"Nb 4d": 27, "Pt 5d": 26, "Hf 5d": 18, "the rest": 29}, "states_at_the_fermi_level_per_eV_per_atom_of_its_element": {"Hf 5d": 0.31, "Nb 4d": 0.46, "Pt 5d": 0.11}}, "ground_state": {"method": "r²SCAN", "program": "our DFT code", "energy_above_hull_meV_per_atom": 58, "magnetic_order": "none"}, "notes_on_the_results": {"notes": ["Within 1.5 eV of the Fermi level the density of states, per eV and atom and averaged over about 0.1 eV, is highest (1.80) at −0.90 eV. It stays above half of that from −2.38 to −0.68 eV, which reaches beyond those 1.5 eV. Within 1.5 eV of the Fermi level it is lowest (0.29) at the Fermi level."]}, "run_times": {"this_property": ["Our DFT code, r²SCAN single point with density of states (6 atoms, 726 k-points, 4,851-point k-mesh for the density of states): 26 s on 16 vCPUs (AMD EPYC)."]}}